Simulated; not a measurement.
{"material": "amorphous C₅₁H₄₉ at 2.213 g/cm³", "family": "covalent amorphous films", "design": {"base": "C", "second": "H", "second_percent": 49, "third": null, "third_percent": 0, "fourth": null, "fourth_percent": 0, "packing": 98}, "nominal_atomic_percent": {"C": 51.0, "H": 49.0}, "method": "One cell of this glass, which learned potentials quenched from the melt and DFT then relaxed. One cell's values scatter about the glass's. Springs hindered gas molecules from forming while it was hot, and where there is Si they also hinder any O from bonding to C or H. The density is an input. So fast a quench leaves far more dangling bonds than a real film has, and the composition may really crystallise or unmix. VASP then calculated the cells in r²SCAN+rVV10 at one k-point, without spin. A cell counts as relaxed if no force is over 0.15 eV/Å. A learned potential proposes how the ions follow a strain or a field, and directions in which it slides are pinned. That can leave one cell's modulus a fifth too high. The moduli are Voigt's averages, an upper bound. Neighbours are counted within 0.4 Å of the sum of their covalent radii but not across four-membered rings, and their means are over the atoms other than hydrogen. The mean bond length averages each kind of bond's median, and leaves out bonds to hydrogen. The formation energy is from the elements' crystals and molecules, whose runs had their own cutoff and k-meshes, with no correction. The electrons' responses are plain r²SCAN's. The spectrum is of independent electrons on a finer mesh, with the empty bands raised by HSE06's shift. The index is at 633 nm, from ε∞ in a finite field, with that spectrum's dispersion. A defect's absorption can pull a cell's index below √ε∞.", "check_against_measurements": {"summary": "Against measurements on deposited films, at their measured densities, this method's mean error, and its root-mean-square error in a change, were: Young's modulus 15% high and 31% (9 cases, and 4 with no value); index 31% high and 76% (10 cases, and 7 with no value); dielectric constant κ 4% low and 23% (13 cases, and 1 with no value). Over amorphous materials of all sorts, they were 1% high and 2% for 50 bond lengths, and 1% high and 13% for 53 coordination numbers. The index did no better than predicting no change. No formation energy or thermal conductivity was compared.", "properties": {"Young's modulus": {"bar": "missed, with an error in a change of 31%, against a bar of 22% and 143% for predicting no change", "least_change_taken_as_resolved": "37%"}, "dielectric constant κ": {"bar": "missed, with an error in a change of 23%, against a bar of 15% and 40% for predicting no change", "least_change_taken_as_resolved": "27%"}, "mean bond length": {"bar": "missed, with an error in a change of 2.7% among films, against a bar of 2% and 22% for predicting no change", "least_change_taken_as_resolved": "4%"}, "mean coordination number": {"bar": "missed, with an error in a change of 13% (15% among films), against a bar of 10% and 69% for predicting no change", "least_change_taken_as_resolved": "17%"}}, "failed": {"refractive index": "an error in a change of 76%, against a bar of 3.5% and 18% for predicting no change"}}, "atoms_in_the_cell": {"C": 77, "H": 74}, "density_g_per_cm3": 2.213, "youngs_modulus_gpa": 250.728, "mean_coordination": 3.688, "mean_bond_length_angstrom": 1.489, "formation_energy_ev_per_atom": 0.168, "pressure_gpa": 28.662, "bulk_modulus_gpa": 215.16, "shear_modulus_gpa": 96.007, "electronic_dielectric_constant": 5.09, "hse06_gap_between_levels_at_gamma_ev": 1.791, "failures": [], "structure_from_the_learned_potential": {"cubic_cell_side_angstrom": 9.085, "positions_angstrom": {"C": [[5.625, 5.692, 7.089], [3.182, 5.045, 1.904], [7.387, 8.109, 8.331], [2.145, 5.574, 7.931], [0.328, 1.933, 8.675], [3.89, 2.87, 6.251], [5.882, 4.447, 5.056], [7.689, 1.9, 5.076], [5.028, 3.17, 1.761], [6.279, 8.04, 5.789], [6.945, 5.058, 2.48], [1.543, 6.627, 1.034], [4.501, 4.524, 4.54], [1.931, 7.131, 3.459], [0.607, 4.44, 2.512], [6.065, 8.721, 8.046], [0.066, 2.063, 2.445], [5.671, 5.615, 1.897], [2.371, 4.772, 6.693], [3.408, 3.405, 8.541], [0.16, 8.737, 4.059], [5.399, 4.539, 7.969], [6.367, 5.61, 5.788], [8.289, 8.965, 2.91], [6.254, 1.807, 4.72], [7.978, 5.71, 8.962], [3.701, 3.308, 4.858], [7.833, 0.857, 6.193], [1.626, 8.51, 3.835], [4.245, 4.633, 8.889], [2.968, 6.261, 1.041], [7.499, 8.596, 5.702], [7.413, 7.031, 3.967], [2.866, 3.42, 7.158], [2.636, 8.823, 4.937], [6.43, 2.774, 1.925], [8.274, 3.262, 5.321], [6.026, 8.076, 2.024], [7.385, 3.75, 2.265], [8.815, 5.827, 7.734], [0.124, 5.677, 2.795], [3.858, 0.163, 4.166], [8.054, 2.484, 8.751], [2.349, 2.731, 2.264], [0.073, 4.504, 7.145], [8.744, 3.419, 2.425], [8.042, 3.724, 6.675], [3.476, 0.345, 2.74], [4.599, 4.568, 1.332], [0.961, 6.811, 2.394], [3.162, 7.722, 5.833], [0.69, 3.355, 5.28], [1.941, 8.737, 8.449], [6.8, 1.469, 1.927], [7.335, 3.109, 7.638], [1.027, 4.627, 6.006], [5.436, 0.266, 0.007], [8.114, 1.111, 2.385], [3.382, 5.885, 8.724], [6.056, 3.376, 8.085], [6.242, 0.281, 1.233], [5.382, 8.424, 6.852], [1.972, 0.367, 2.661], [3.359, 8.782, 8.07], [1.029, 6.6, 7.83], [4.077, 0.363, 9.025], [7.852, 5.891, 3.122], [1.174, 7.547, 8.983], [7.394, 7.006, 0.366], [6.054, 6.886, 1.081], [1.94, 4.109, 1.896], [8.436, 7.773, 4.875], [2.063, 0.84, 5.7], [1.366, 1.72, 2.57], [3.988, 8.321, 6.912], [6.222, 6.835, 4.93], [7.056, 8.181, 3.096]], "H": [[2.383, 7.136, 6.267], [5.918, 2.567, 4.054], [5.992, 6.503, 7.704], [2.595, 1.119, 6.58], [5.66, 1.764, 5.618], [5.09, 8.042, 2.541], [6.036, 3.601, 5.688], [0.237, 7.996, 0.169], [2.019, 2.758, 7.203], [1.803, 6.464, 4.305], [5.687, 2.666, 8.795], [6.515, 8.825, 3.782], [1.065, 2.547, 0.084], [8.111, 8.888, 8.569], [3.292, 5.343, 2.926], [7.428, 5.481, 5.939], [9.045, 7.107, 5.478], [8.788, 0.874, 6.682], [5.3, 6.767, 4.361], [4.817, 3.279, 6.578], [4.033, 1.81, 6.402], [3.936, 6.698, 8.293], [5.13, 6.077, 2.722], [3.991, 2.499, 8.596], [3.58, 7.091, 1.381], [2.672, 3.507, 4.628], [0.312, 1.014, 0.15], [0.283, 7.661, 2.293], [3.766, 7.053, 5.237], [6.063, 0.892, 4.204], [3.513, 0.83, 0.709], [3.064, 2.765, 3.05], [1.066, 0.578, 6.001], [5.259, 7.046, 0.364], [8.018, 3.221, 0.448], [4.634, 6.034, 6.812], [8.222, 1.587, 4.212], [1.649, 8.923, 1.765], [4.582, 4.591, 3.485], [8.549, 5.243, 0.669], [0.775, 5.491, 5.392], [0.691, 1.732, 7.684], [2.01, 1.661, 5.016], [2.973, 7.061, 3.175], [1.04, 5.729, 0.705], [3.738, 8.562, 2.161], [1.079, 3.236, 4.29], [1.309, 9.026, 7.625], [4.637, 8.509, 4.259], [2.903, 2.317, 1.433], [8.23, 6.319, 6.979], [1.681, 4.838, 8.585], [4.565, 2.422, 1.145], [7.779, 7.689, 7.432], [7.101, 1.129, 6.945], [4.039, 1.148, 2.308], [4.021, 2.516, 4.205], [1.59, 4.053, 0.866], [7.173, 5.027, 8.775], [4.258, 1.043, 4.616], [1.044, 2.568, 5.901], [7.95, 3.947, 4.545], [1.067, 7.18, 6.919], [3.103, 5.249, 6.074], [7.395, 1.703, 9.081], [2.607, 3.267, 0.135], [8.062, 7.379, 1.131], [1.861, 0.448, 0.079], [6.504, 4.298, 4.201], [4.613, 2.983, 2.739], [0.54, 3.922, 7.935], [0.174, 0.602, 4.558], [3.98, 5.425, 4.833], [7.209, 0.01, 0.817]]}}, "structure_relaxed_by_dft": {"cubic_cell_side_angstrom": 9.085, "positions_angstrom": {"C": [[5.666, 5.679, 7.109], [3.167, 5.03, 1.897], [7.391, 8.095, 8.351], [2.186, 5.603, 7.913], [0.343, 1.931, 8.688], [3.878, 2.844, 6.222], [5.874, 4.439, 5.064], [7.69, 1.926, 5.079], [5.016, 3.149, 1.758], [6.268, 8.05, 5.794], [6.937, 5.053, 2.498], [1.558, 6.637, 1.037], [4.502, 4.511, 4.519], [1.945, 7.124, 3.472], [0.579, 4.439, 2.474], [6.061, 8.7, 8.057], [0.047, 2.058, 2.445], [5.655, 5.606, 1.916], [2.405, 4.787, 6.674], [3.414, 3.399, 8.53], [0.151, 8.735, 4.04], [5.427, 4.509, 7.989], [6.377, 5.606, 5.783], [8.287, 8.958, 2.887], [6.246, 1.83, 4.731], [8.001, 5.683, 8.988], [3.687, 3.299, 4.832], [7.832, 0.877, 6.204], [1.628, 8.508, 3.843], [4.256, 4.612, 8.896], [2.982, 6.263, 1.042], [7.485, 8.612, 5.712], [7.398, 7.045, 3.976], [2.879, 3.424, 7.141], [2.631, 8.828, 4.95], [6.421, 2.758, 1.924], [8.259, 3.313, 5.319], [6.007, 8.06, 2.019], [7.369, 3.749, 2.292], [8.847, 5.793, 7.761], [0.113, 5.675, 2.794], [3.862, 0.163, 4.177], [8.084, 2.531, 8.806], [2.323, 2.737, 2.248], [0.136, 4.461, 7.184], [8.725, 3.418, 2.437], [8.091, 3.714, 6.705], [3.474, 0.376, 2.749], [4.588, 4.551, 1.34], [0.974, 6.807, 2.407], [3.152, 7.726, 5.847], [0.685, 3.391, 5.257], [1.926, 8.768, 8.443], [6.789, 1.463, 1.919], [7.376, 3.132, 7.669], [1.051, 4.634, 6.009], [5.426, 0.257, 0.01], [8.109, 1.103, 2.364], [3.419, 5.893, 8.725], [6.041, 3.315, 8.033], [6.22, 0.266, 1.24], [5.372, 8.427, 6.859], [1.967, 0.379, 2.682], [3.347, 8.82, 8.065], [1.039, 6.614, 7.828], [4.069, 0.397, 9.019], [7.851, 5.888, 3.152], [1.182, 7.564, 8.984], [7.407, 6.99, 0.382], [6.056, 6.865, 1.081], [1.91, 4.106, 1.849], [8.42, 7.789, 4.876], [2.045, 0.858, 5.695], [1.346, 1.729, 2.606], [3.981, 8.338, 6.918], [6.21, 6.834, 4.939], [7.038, 8.183, 3.094]], "H": [[2.375, 7.145, 6.294], [5.906, 2.583, 4.061], [6.068, 6.476, 7.715], [2.549, 1.115, 6.599], [5.658, 1.798, 5.637], [5.064, 8.0, 2.533], [6.008, 3.612, 5.721], [0.239, 8.005, 0.167], [2.012, 2.781, 7.173], [1.832, 6.46, 4.326], [5.659, 2.562, 8.697], [6.502, 8.838, 3.765], [1.117, 2.494, 0.103], [8.103, 8.888, 8.58], [3.25, 5.304, 2.933], [7.442, 5.478, 5.896], [9.028, 7.127, 5.496], [8.791, 0.881, 6.694], [5.278, 6.775, 4.378], [4.822, 3.202, 6.541], [3.973, 1.773, 6.35], [4.003, 6.697, 8.31], [5.103, 6.078, 2.73], [3.987, 2.488, 8.591], [3.606, 7.076, 1.409], [2.658, 3.504, 4.605], [0.28, 0.992, 0.132], [0.31, 7.652, 2.292], [3.748, 7.047, 5.255], [6.058, 0.916, 4.211], [3.51, 0.87, 0.706], [3.07, 2.788, 3.001], [1.029, 0.626, 5.947], [5.272, 7.01, 0.348], [8.08, 3.197, 0.554], [4.671, 6.033, 6.854], [8.221, 1.617, 4.212], [1.621, 8.961, 1.774], [4.613, 4.555, 3.465], [8.552, 5.22, 0.71], [0.762, 5.518, 5.434], [0.671, 1.757, 7.675], [2.049, 1.687, 5.013], [2.989, 7.065, 3.179], [1.057, 5.747, 0.71], [3.759, 8.622, 2.142], [1.051, 3.288, 4.252], [1.289, 9.04, 7.611], [4.64, 8.499, 4.248], [2.831, 2.302, 1.394], [8.239, 6.257, 7.0], [1.731, 4.872, 8.563], [4.555, 2.411, 1.125], [7.792, 7.681, 7.448], [7.117, 1.161, 6.967], [4.009, 1.211, 2.341], [4.009, 2.505, 4.18], [1.582, 4.044, 0.814], [7.201, 4.993, 8.788], [4.276, 1.031, 4.641], [1.033, 2.58, 5.856], [7.944, 4.006, 4.546], [1.033, 7.207, 6.919], [3.125, 5.259, 6.038], [7.409, 1.726, 9.053], [2.597, 3.263, 0.109], [8.067, 7.368, 1.156], [1.849, 0.481, 0.074], [6.499, 4.259, 4.225], [4.615, 2.962, 2.741], [0.637, 3.876, 7.949], [0.179, 0.611, 4.528], [3.985, 5.429, 4.772], [7.18, 9.079, 0.834]]}}, "run_times": ["melt and quenches on learned NEPs in LAMMPS, and an anneal on PET-MAD-S 1.6, 6 runs (151 atoms): 6,453 to 6,881 s each on 4 vCPUs (Intel Xeon).", "r²SCAN+rVV10 relaxation in VASP, 6 runs (151 atoms): 277 to 3,397 s each on 16 vCPUs (AMD EPYC, Intel Xeon).", "r²SCAN response to a field in VASP, 2 runs (151 atoms): 369 to 1,120 s each on 16 vCPUs (Intel Xeon).", "r²SCAN+rVV10 force constants in VASP, 2 runs (151 atoms): 609 to 807 s each on 16 vCPUs (AMD EPYC).", "r²SCAN+rVV10 elastic constants in VASP, 6 runs (151 atoms): 631 to 2,157 s each on 16 vCPUs (AMD EPYC, Intel Xeon).", "HSE06 levels in VASP, 4 runs (151 atoms): 57 to 772 s each on 16 vCPUs (AMD EPYC, Intel Xeon).", "r²SCAN optical spectrum in VASP, 4 runs (151 atoms): 418 to 931 s each on 16 vCPUs (AMD EPYC, Intel Xeon).", "r²SCAN response to a field in VASP, with no result, 2 runs: 83 to 3,307 s each on 16 vCPUs (AMD EPYC)."]}